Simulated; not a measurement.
{"formula": "MnIn2VCl6", "space_group": "P-1", "property": "band gap", "method": {"name": "HSE06, without phonons or spin–orbit coupling", "program": "dft", "known_error": "In our tests on 44 magnetic insulators of 3d metals, HSE06 missed the measured gap, mostly an edge of absorption, by 0.7 eV on average, and was usually too wide."}, "notes": ["Excitations within a partly filled d shell can absorb light far below this gap.", "HSE06 with spin–orbit coupling isn't set up here for magnets.", "Spin–orbit coupling, which is left out, may change this gap.", "Coordinates of k are in the reciprocal axes of the conventional cell.", "The remaining notes are on the crystal's structure and ground state.", "r²SCAN+U can choose the wrong magnetic order, or give one to a crystal that really has none."], "structure": {"cell": {"a": 6.988, "b": 6.99, "c": 7.081, "alpha": 60.52, "beta": 60.49, "gamma": 89.95}, "sites": [["Mn", "1a", 0, 0, 0], ["In", "2i", 0.2458, 0.7449, 0.5003], ["V", "1e", 0.5, 0.5, 0], ["Cl", "2i", 0.2058, 0.2958, 0.0003], ["Cl", "2i", 0.2442, 0.261, 0.4957], ["Cl", "2i", 0.302, 0.8002, 0.9877]], "relaxed_in": "r²SCAN+U (U = 1.7 eV on Mn and 1 eV on V)", "starting_structure": "a calculated one from the Open Quantum Materials Database"}, "values": {"band_gap_eV": 3.32, "gap_type": "direct", "valence_top_at": "zone-boundary point k = (0.5, −0.5, 0)", "conduction_bottom_at": "zone-boundary point k = (0.5, −0.5, 0)", "least_direct_gap_eV": 3.32, "band_gap_with_spin_orbit_eV": null, "sizes_of_the_largest_moments_within_atomic_spheres_μB": {"Mn": 4.49, "V": 2.54}}, "ground_state": {"method": "r²SCAN+U", "program": "dft", "energy_above_hull_meV_per_atom": 31, "band_gap_eV": 2.48, "magnetic_order": "ferromagnetic"}, "notes_on_the_results": {"notes": ["Both edges belong to the majority spin.", "The remaining notes are on the crystal's structure and ground state.", "The crystal's relaxation began in space group R-3 with 10 atoms in the primitive cell, and didn't keep that symmetry."]}, "run_times": {"this_property": ["HSE06 single point with band energies (10 atoms, 3×3×3 k-mesh, bands at 7 k-points, spin-polarised): 18 s on 16 vCPUs (AMD EPYC)."]}}